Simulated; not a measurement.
{"formula": "KMnIrO6", "space_group": "P312", "property": "altermagnetism and spin splitting", "method": {"name": "r²SCAN", "program": "dft", "known_error": "Its classing of a given order agreed with a second analysis for all 137 antiferromagnets in our tests, so it is as sure as the calculated order and structure."}, "notes": ["These values belong to the calculated collinear order, which may well not be the real one, and another order would have others.", "The values leave out spin–orbit coupling.", "The remaining notes are on the crystal's structure and ground state.", "Without a U, r²SCAN can turn an insulating oxide or halide with moments into a metal.", "The magnetic orders were compared without spin–orbit coupling, which is strong on Ir, and can change which is lowest.", "r²SCAN can give a metal moments that are too large, or that the real one lacks, and can choose the wrong order."], "caution": "The crystal's structure or ground state is in some doubt; see the notes after the results.", "structure": {"cell": {"a": 5.054, "c": 5.931}, "sites": [["K", "1a", 0, 0, 0], ["Mn", "1d", "1/3", "2/3", 0.5], ["Ir", "1f", "2/3", "1/3", 0.5], ["O", "6l", 0.0035, 0.3881, 0.6758]], "relaxed_in": "r²SCAN", "starting_structure": "a calculated one from the Alexandria database"}, "values": {"is_altermagnet": false, "largest_spin_moment_within_a_sphere_μB": 2.3}, "ground_state": {"method": "r²SCAN", "program": "dft", "energy_above_hull_meV_per_atom": 75, "magnetic_order": "antiferromagnetic", "kind_of_order_is_decided_in_this_method": false}, "notes_on_the_results": {"notes": ["In the calculated order, spins are opposed in all of the Ir–Mn pairs at 2.92 Å. The real crystal's pattern can be another.", "It isn't an altermagnet, since a translation takes one spin's atoms to the other's, which makes the two spins' bands the same at every k-point. None of the orders that were searched is one.", "The remaining notes are on the crystal's structure and ground state.", "The magnetic order is undecided, since the lowest states are too close to rank with confidence.", "Spin–orbit coupling takes the ground state's density of states at the Fermi level from 0.23 to 0.17 per eV per atom."]}}